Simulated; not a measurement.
{"formula": "Ca2Pd12As7", "space_group": "P-3", "property": "electric field gradients and quadrupole couplings", "method": {"name": "r²SCAN", "program": "dft", "known_error": "In our tests on 74 crystals, 83 quadrupole couplings of various elements lay typically 10% from the measured ones, and within 25% four times in five, though small ones can be far off."}, "notes": ["The gradients are for atoms at rest. Vzz is the tensor's principal value of largest size. A coupling is the size of eQVzz/h, for the isotope's tabulated quadrupole moment Q (Stone, IAEA, INDC(NDS)-0833, 2021). A site's number counts its element's sites in the structure's order."], "caution": "Some of these results are doubtful; see the notes after them.", "structure": {"cell": {"a": 10.055, "c": 4.08}, "sites": [["Ca", "2d", "1/3", "2/3", 0.2536], ["Pd", "6g", 0.0581, 0.4371, 0.7505], ["Pd", "6g", 0.1089, 0.2527, 0.2714], ["As", "1a", 0, 0, 0], ["As", "6g", 0.1182, 0.707, 0.7548]], "relaxed_in": "r²SCAN", "starting_structure": "a calculated one from the Alexandria database"}, "values": {"sites": {"Ca": {"Vzz_1e21_V_per_m2": -0.24, "asymmetry": 0.0, "isotope": "43Ca", "quadrupole_coupling_size_MHz": 0.234, "highest_NQR_line_MHz": 0.05}, "Pd1": {"Vzz_1e21_V_per_m2": null}, "Pd2": {"Vzz_1e21_V_per_m2": null}, "As1": {"Vzz_1e21_V_per_m2": 6.7, "asymmetry": 0.0, "Vzz_axis": "along c", "isotope": "75As", "quadrupole_coupling_size_MHz": 50.4, "highest_NQR_line_MHz": 25.2}, "As2": {"Vzz_1e21_V_per_m2": -3.19, "asymmetry": 0.94, "Vzz_axis": "at 79° to its shortest bond (to Pd)", "isotope": "75As", "quadrupole_coupling_size_MHz": 24.0, "highest_NQR_line_MHz": 13.6}}}, "ground_state": {"method": "r²SCAN", "program": "dft", "energy_above_hull_meV_per_atom": 0, "magnetic_order": "none"}, "notes_on_the_results": {"notes": ["In 10²¹ V/m², Vzz comes out as +1.99 (asymmetry 0.17) at Pd1 and +2.56 (asymmetry 0.45) at Pd2. That isn't given as a value, since it's what is left of large parts that cancel, on which our codes have disagreed.", "At As1, a coarser mesh of k-points changes the gradient by 8%.", "By Löwdin's projections, As1's p orbital along the axis of Vzz holds 1.11 electrons, and the two across it 1.15 each on average; As2's p orbital along the axis of Vzz holds 1.26 electrons, and the two across it 1.22 each on average. These counts move charge from anions to cations, so they compare only between sites with like neighbours, and to about 0.03 electron. In our tests an imbalance of under 0.2 electron followed the gradient poorly.", "At Ca, a coarser mesh of k-points may change the gradient by up to a quarter, or by 0.04 × 10²¹ V/m² where it is small.", "Where the asymmetry is near 1, Vzz's sign and axis say little."]}, "run_times": {"this_property": ["r²SCAN single point with electric field gradients, 2 runs (21 atoms): 39 s (300 k-points) and 77 s (648 k-points) on 16 vCPUs (Intel Xeon).", "r²SCAN single point (21 atoms, 300 k-points): 68 s on 16 vCPUs (Intel Xeon).", "Together these used 49 vCPU-minutes."]}}